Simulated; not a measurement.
{"formula": "V6RuRh", "space_group": "Cmmm", "property": "Bader charges", "method": {"name": "r²SCAN, with Bader's analysis of the density", "program": "our DFT code", "known_error": "In our tests on over 100 crystals, our DFT code's and VASP's mean charges of an element differed by 0.01 e in the median, and by about 0.3 e at most, in perchlorates, where our DFT code's match a calculation with all the electrons."}, "notes": ["Sites are numbered by element in the order of the structure's list, and are given only where an element's atoms differ by 0.05 e or more.", "A Bader charge is not an oxidation state: in a salt it's usually smaller, and in an alloy it also counts how the atoms share the space.", "Our own script averages the atoms' charges, and gives any maximum of the density on a bond between two like atoms of a non-metal or metalloid to those atoms.", "Electrons between the atoms, as in an electride, count as an atom's unless the density has a maximum there."], "structure": {"cell": {"a": 5.931, "b": 8.446, "c": 4.212}, "sites": [["V", "4e", 0.25, 0.25, 0], ["V", "4h", 0.2445, 0, 0.5], ["V", "4j", 0, 0.2509, 0.5], ["Ru", "2a", 0, 0, 0], ["Rh", "2b", 0.5, 0, 0]], "relaxed_in": "r²SCAN", "starting_structure": "a calculated one from the Alexandria database"}, "values": {"mean_charges_e": {"V": 0.54, "Ru": -1.59, "Rh": -1.68}, "charges_of_unlike_sites_e": {"V1": 0.65, "V2": 0.65, "V3": 0.33}, "mean_basin_volumes_Å3": {"V": 11.2, "Ru": 19.0, "Rh": 19.1}}, "ground_state": {"method": "r²SCAN", "program": "our DFT code", "energy_above_hull_meV_per_atom": 38, "magnetic_order": "none"}, "run_times": {"this_property": ["Our DFT code, r²SCAN single point with Bader charges (8 atoms, 900 k-points): 1.8 min on 4 vCPUs (Intel Xeon)."]}}